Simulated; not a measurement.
{"formula": "CsNdNb2O7", "space_group": "P4/mmm", "property": "lattice thermal conductivity", "of": {"temperature_K": 300}, "method": {"name": "harmonic phonons by finite displacements in r²SCAN", "program": "Our DFT code for the forces and phonopy 4.13 for the interpolation, with our own scripts for the force constants and sums", "known_error": "In our tests of r²SCAN, 11 of 136 crystals with a measured structure had an imaginary mode, and in 7 crystals whose lowest mode was at 20i to 73i cm⁻¹, VASP's lay within 9 cm⁻¹ of it."}, "notes": ["Our tests of these vibrations against measurement had no crystal with a partly filled 4f shell in the core.", "The remaining notes are on the crystal's structure and ground state.", "Nd is calculated as trivalent, with its 4f electrons held in the core, so their moment and levels are left out. Its PAW file is pslibrary's, regenerated with an added f projector that was set by agreement with VASP.", "The gap in r²SCAN is typically 20 to 30% too narrow, by our tests."], "caution": "Some of these results are doubtful; see the notes after them.", "values": {"conductivity_W_per_m_K": null}, "structure": {"cell": {"a": 3.888, "c": 11.32}, "sites": [["Cs", "1a", 0, 0, 0], ["Nd", "1b", 0, 0, 0.5], ["Nb", "2h", 0.5, 0.5, 0.3025], ["O", "1d", 0.5, 0.5, 0.5], ["O", "2h", 0.5, 0.5, 0.1456], ["O", "4i", 0, 0.5, 0.3408]], "relaxed_in": "r²SCAN", "starting_structure": "a calculated one from the Open Quantum Materials Database"}, "ground_state": {"method": "r²SCAN", "program": "our DFT code", "energy_above_hull_meV_per_atom": 42, "magnetic_order_without_4f_moments": "none"}, "notes_on_the_results": {"notes": ["No conductivity was calculated, since the Boltzmann equation needs every phonon to be real.", "There are imaginary modes at 8 of the 8 wavevectors that were calculated. The lowest calculated mode is 164i cm⁻¹ at M. It has 86% of its kinetic energy on O and 14% on Nd. O moves furthest. So the crystal would distort at 0 K, unless zero-point motion prevents it. Heat can make such a structure stable, which harmonic phonons can't show.", "The remaining notes are on the crystal's structure and ground state.", "Another structure of this formula, a measured one (COD 1532290) in space group Pmc2_1, lies 29 meV per atom below the crystal."]}, "run_times": {"this_property": ["Our DFT code, r²SCAN single point, 13 runs (11 atoms, 128 k-points): 14 to 35 s each on 4 vCPUs (Intel Xeon), summing to 6.7 min.", "Our DFT code, r²SCAN single point, 35 runs: from 10 s (22 atoms, 64 k-points) to 72 s (44 atoms, 32 k-points) on 16 vCPUs, summing to 17 min.", "Our DFT code, r²SCAN DFPT permittivity and Born charges with their ground state (11 atoms, 100 k-points, 400-point k-mesh for the field's response in a reduced basis, 1,176-point k-mesh for the sum of the electric susceptibility): 72 s on 16 vCPUs (Intel Xeon).", "phonopy, phonon spectrum and thermal properties from given force constants (11 atoms): 2 s on 4 vCPUs (AMD EPYC).", "phonopy, phonon density of states from given force constants (11 atoms): 2 s on 4 vCPUs (AMD EPYC).", "Together these used 5.2 vCPU-hours."]}}